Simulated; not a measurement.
{"formula": "Sn2SbSe6", "space_group": "C2/m", "property": "orbital make-up of the electronic states", "method": {"name": "r²SCAN+rVV10, with Löwdin's projections of the states", "program": "our DFT code", "known_error": "In our tests on 61 crystals, our DFT code and VASP agreed within 0.05 eV on a centre and 1 point on a share nine times in ten, but another choice of orbitals often changes a share by 10 to 60% of itself, and typically moves a centre by 0.1 eV, or by 0.3 for an early metal's d and 0.7 for a metal's p."}, "notes": ["Our DFT code projects the states on free atoms' orbitals, made orthogonal by Löwdin's method, and our own script averages over energy, so counts and shares are approximate.", "A shell's centre is the mean energy of the middle 80% of its filled states, over all its element's atoms, and its marks are the means around their 10% and 90% points. Its count includes its share of the bonds, so a formally empty shell has one too.", "Energies are from the Fermi level, and states are counted down to −17 eV. A shell may have gaps between its marks, so its centre is a mean and needn't be a level. Weight in a distant band can pull a mark far out, and the centre too.", "Densities of states are of both spins, and are converged to about 5%, except beside narrow peaks and in dips. Those at the Fermi level are averaged over about 0.1 eV, so beside a steep edge they take in its tail.", "The rest of the states lies in shells that aren't named, such as most elements' outer s, or in no orbital, as between the atoms.", "These states are calculated without spin–orbit coupling, which would split Sb 5p, Se 4p and Sn 5p."], "structure": {"cell": {"a": 16.845, "b": 3.814, "c": 7.611, "beta": 102.84}, "sites": [["Sn", "4i", 0.3325, 0, 0.6647], ["Sb", "2a", 0, 0, 0], ["Se", "4i", 0.1689, 0, 0.0827], ["Se", "4i", 0.1675, 0, 0.5884], ["Se", "4i", 0.499, 0, 0.7365]], "relaxed_in": "r²SCAN+rVV10", "starting_structure": "a calculated one from the Alexandria database"}, "values": {"filled_shells": {"Sn 5s": {"electrons_per_atom": 1.3, "centre_eV": -7.99, "lower_mark_eV": -13.9, "upper_mark_eV": -5.7}, "Sn 5p": {"electrons_per_atom": 2.1, "centre_eV": null, "lower_mark_eV": null, "upper_mark_eV": -2.3}, "Sb 5s": {"electrons_per_atom": 1.7, "centre_eV": -9.28, "lower_mark_eV": -14.2, "upper_mark_eV": -2.5}, "Sb 5p": {"electrons_per_atom": 2.5, "centre_eV": null, "lower_mark_eV": null, "upper_mark_eV": -2.5}, "Se 4p": {"electrons_per_atom": 4.4, "centre_eV": -2.65, "lower_mark_eV": -5.9, "upper_mark_eV": -1.0}}, "states_at_the_fermi_level_per_eV_per_atom": 0.2, "mean_states_per_eV_per_atom_in_ranges_from_the_fermi_level": {"−1.5 to 0 eV": 0.59, "−0.3 to 0 eV": 0.19, "0 to 0.3 eV": 0.21, "0 to 1.5 eV": 0.27}, "shares_at_the_fermi_level_percent": {"Se 4p": 72, "Sb 5s": 20, "Sn 5s": 3, "Sn 5p": 1, "Sb 5p": 1, "the rest": 3}, "states_at_the_fermi_level_per_eV_per_atom_of_its_element": {"Sn 5s": 0.026, "Sn 5p": 0.011, "Sb 5s": 0.35, "Sb 5p": 0.023, "Se 4p": 0.21}}, "ground_state": {"method": "r²SCAN+rVV10", "program": "our DFT code", "energy_above_hull_meV_per_atom": 21, "magnetic_order": "none"}, "notes_on_the_results": {"notes": ["Part of Sn 5p lies far down, among the s bands, which pull its lower mark down to −13.5 eV, and can pull its centre too, which comes out at −5.70 eV, so neither is given as a value.", "Part of Sb 5p lies far down, among the s bands, which pull its lower mark down to −13.1 eV, and can pull its centre too, which comes out at −5.04 eV, so neither is given as a value.", "Within 1.5 eV of the Fermi level the density of states, per eV and atom and averaged over about 0.1 eV, is highest (1.08) at −1.25 eV. It stays above half of that from −2.48 to −0.73 eV, which reaches beyond those 1.5 eV. Within 1.5 eV of the Fermi level it is lowest (0.13) at −0.55 eV."]}, "run_times": {"this_property": ["Our DFT code, r²SCAN+rVV10 single point with density of states (9 atoms, 500 k-points, 2,916-point k-mesh for the density of states): 83 s on 16 vCPUs (AMD EPYC)."]}}